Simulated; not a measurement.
{"defect": "N in place of O", "passivant": "H", "place": "6.6 Å into the amorphous InGaZnO₄ from interface 2, amorphous InGaZnO₄ over amorphous Al₂O₃", "stack": "amorphous Al₂O₃ on amorphous InGaZnO₄", "series": ["H beside N on the O site of amorphous InGaZnO₄ in a stack of amorphous Al₂O₃ on amorphous InGaZnO₄, by its depth at interface 2, amorphous InGaZnO₄ over amorphous Al₂O₃"], "model": "The clean cell has 270 atoms and is 11.0 × 11.0 Å in the plane. It repeats 14 Å of amorphous InGaZnO₄ and 11 Å of amorphous Al₂O₃, with no vacuum. The periodic stack has 14 Å of amorphous InGaZnO₄ and 11 Å of amorphous Al₂O₃, with two abrupt interfaces and no hydrogen. Both glasses were melted and quenched together, with walls to keep their cations from mixing, on the learned potential NEP89, and then annealed on the learned potential PET-MAD, while a restraint kept the layers from polarising along the normal. This one was chosen from 8 that r²SCAN relaxed, by their energies, gaps, built-in fields and odd coordinations. r²SCAN aged it by keeping whichever of 630 local disturbances lowered it, and relaxed its atoms and its period at a fixed area. The disorder of so small a cell leaves a built-in field of about 0.4 V/nm in the amorphous InGaZnO₄, in r²SCAN. It is one model of many possible local structures.", "method": "Plane-wave PAW DFT in our DFT code, with waves that fade out about a cutoff of 510 eV and end at 561, the one k-point (¼, ¼, ¼) and 0.01 eV of Gaussian smearing. The meta-GGA r²SCAN and the screened hybrid HSE06 each relaxed all the atoms, at a fixed lattice. The learned potential PET-MAD, which knows no charge, relaxed 50 starts of the bare defect and 82 with the passivant, and proposed their forms. Rough neutral single points, and then the relaxed states' orbitals, suggested which charges could be stable with the Fermi level between about -0.2 and 2.9 eV on HSE06's scale below. No charge past ±4 was tried, nor past ±2 in a cell that differs from the clean one only by an O atom or an added H. This case is an exception, as its search went on to +6. r²SCAN relaxed the likeliest forms, and any that were built by rule, with the charge +5, +4, +3, +2, +1, 0 or −1 when bare and +6, +5, +4, +3, +2, +1 or 0 with the passivant. In each charge that the bare defect or the passivated one held, it also relaxed any new form among the lowest two that another learned potential found from those forms and 32 or more distortions. For the bare and the passivated defect that search had two rounds, whose starts and forms are counted together, repeats included. The second had more and other distortions, and handed up to twice as many forms to r²SCAN. In the end, in the model of the images, one Gaussian and its dipole were replaced, unless that gave a lower energy, by three Gaussian charges of either sign, at the defect's centre and 4 Å above and below it, which add up to its own and are fitted to the far atoms' potential. The forms were then ranked again. HSE06 relaxed the lowest of them, and further starts. Each charge's lowest state was then solved again with a free spin and a search for lower electronic states. A charge counts only if it stays at the defect, and its periodic images are removed by this study's own solution of Komsa and Pasquarello's model for layered dielectrics. The single points are only of the charges that HSE06 holds. So small a cell can't show a shallow level. A layer's band edges are calculated apart, in the same functional on a k-mesh, and lined up by the potential at its inner atoms. They are the bulk material's, and lack a thin layer's confinement, though a monolayer's are those of the lone sheet. A crystal's have r²SCAN's shift from spin–orbit coupling, which nothing else has, and a glass's lie in the tails of its bands. No energy has vibrations or temperature.", "known_errors": "Against 10 measured activation energies of H₂'s reaction with dangling bonds and of the H's loss, with zero-point terms, HSE06 was 0.35 eV off on average (16% of their size). That missed our marks, but beat predicting no change between like cases. The others' mean misses were: HISS 0.36 eV (17%), r²SCAN 0.39 eV (18%). At the Si and Ge of a channel, its barriers counted from H₂ in the gas were on average 0.33 eV too low (21%), and its energies to free an H atom 0.48 eV too high (18%). Some of the measured barriers count from H₂ dissolved in the oxide, which could move that first error by 0.1 eV (6%) either way. Those are all in Si, SiGe, SiC or SiO₂, and no other material's, passivant's or step's energy was checked. r²SCAN's anharmonic X–H stretches were on average 2.6% from 12 measured ones, some of them on free surfaces. That failed our check, as it did no better between like cases than predicting no change. Against 10 measured levels of dangling bonds at Si and SiC under SiO₂, HSE06 was 0.58 eV off on average (28% of the gap). That failed our check, as it did no better between like cases than predicting no change. On Si its +1/0 levels were on average 0.31 eV too low (28%), and its 0/−1 levels 0.13 eV too high (12%). Against 46 measured levels of main-group defects in bulk crystals, placed in the middle of such stacks' channels, HSE06 gave a value for 43, and was 0.13 eV off on average (7% of the gap). That missed our marks, but beat predicting no change between like cases. Against 24 measured levels of transition metals placed likewise, HSE06 was 0.18 eV off on average (13% of the gap). That passed our check. Against 9 measured levels in insulators, which are less surely assigned, HSE06 gave a value for 7, and was 0.54 eV off on average (8% of the insulator's calculated gap), mostly too low. That missed our marks, but beat predicting no change between like cases. Against 36 measured valence offsets at insulators, HSE06 was 0.73 eV off on average (36% of their size), mostly too low. That missed our marks, but beat predicting no change between like cases. HSE06's isotropic hyperfine couplings were a median of 22% from 9 measured ones. That missed our marks, but beat predicting no change between like cases. This stack's HSE06 barrier for holes from amorphous InGaZnO₄ into amorphous Al₂O₃, as a mean over its interfaces, is 1.21 eV (127%) under one laboratory's measurement, and has the opposite sign, so which side's band edge is the higher is probably wrong here. A 4×4 k-mesh moved r²SCAN's formation energies of seven defects by up to 0.03 eV (about 1%) in a stack on Si that is 12 Å wide, and a Si vacancy's by 0.18 eV (about 5%) in one of 11 Å. The search for forms had one round unless the method says two, and it can miss a lower one, above all in a glass. After one round, a harder search put some charge over 0.1 eV lower in r²SCAN in 18 of 70 random defects, by 0.55 eV on average (19% of those formation energies) and up to 1.3. After two, a third round did so in 8 of 50 others, by 0.47 eV on average (23% of those formation energies) and up to 1.0. A state with fewer than two unpaired electrons had our DFT code's light search for lower electronic states, and its standard one lowered none of 180 such states. In 139 defects, VASP's r²SCAN levels on the same structures differed by 0.02 eV on average (0.8% of the first layer's HSE06 gap). In 73 cases drawn at random, a wider search from another seed found a passivated form over 0.1 eV lower in r²SCAN for 21, by up to 3.44 eV (74% of its binding energy). In 69 cases, VASP's r²SCAN binding energy on the same structures differed by 0.03 eV on average (0.5%).", "notes": ["In HSE06's charge +6, +5, +4, +3 and 0 the passivant isn't bonded to N271, as it is in the rest. A level between the two sorts moves the passivant, which may have a barrier.", "The lone interstitial: In HSE06's charge +1 it brings the new bonds Ga18–O129, In24–O110, In24–O231, In37–O72, In37–O218, In39–O117, Zn41–O258, Zn43–O85, Zn44–O104 and O90–H271. In HSE06's charge +1 the stack has rebonded well beyond the defect, and an atom over 5 Å away has moved by over 1 Å. Its energy and levels include that rearrangement.", "In HSE06 the valence band of amorphous Al₂O₃ reaches into the gap of amorphous InGaZnO₄, to 0.06 eV, so a level or a Fermi level under that lies in that band.", "Bare: In HSE06 charge +2 lies 0.36 eV lower, by its relaxation alone, once the defect has moved to a site nearby, which isn't counted here.", "Bare: In HSE06 these atoms have left their sites in the clean stack, by up to 2.7 Å: in charge +5 and +4, N271, Zn60, O75, O140 and O243; in charge +3, N271 and O140; in charge +2, N271; in charge +1, N271 and Zn60; in charge −1, Zn60. The energies and levels of such a charge include that rearrangement.", "Bare: In charge +5 and +1 the atoms ended in different forms in HSE06 and r²SCAN, so part of their difference is one of structure.", "Bare: In HSE06's charge +5, +4 and −1 the stack has rebonded well beyond the defect, and an atom over 5 Å away has moved by over 1 Å. Its energy and levels include that rearrangement.", "Bare: In HSE06 the far atoms' potential fits the model of charge +5, +4 and +3 poorly, so its correction is less sure.", "Bare: A level within about 1 eV of an edge of amorphous InGaZnO₄ may be that of a carrier which the glass traps by itself, beside the defect.", "Bare: In charge +2 it lies 5.3 Å into the amorphous InGaZnO₄ from interface 2, amorphous InGaZnO₄ over amorphous Al₂O₃.", "Bare: In charge +1 it lies 5.4 Å into the amorphous InGaZnO₄ from interface 2, amorphous InGaZnO₄ over amorphous Al₂O₃.", "With the passivant: In HSE06 these atoms have left their sites in the clean stack, by up to 3.2 Å: in charge +6, N271, Zn50, Zn60, O75 and O140; in charge +5, +4 and +3, N271, Zn60, O140 and O258; in charge +2, N271 and Zn60; in charge +1 and 0, Zn60. The energies and levels of such a charge include that rearrangement.", "With the passivant: In HSE06's charge 0 the stack has rebonded well beyond the defect, and an atom over 5 Å away has moved by over 1 Å. Its energy and levels include that rearrangement.", "With the passivant: In HSE06 the far atoms' potential fits the model of charge +6, +5, +4 and +3 poorly, so its correction is less sure.", "With the passivant: A level within about 1 eV of an edge of amorphous InGaZnO₄ may be that of a carrier which the glass traps by itself, beside the defect.", "With the passivant: In charge +6 it lies 5.0 Å into the amorphous InGaZnO₄ from interface 1, amorphous InGaZnO₄ under amorphous Al₂O₃.", "With the passivant: In charge +2 it lies 5.2 Å into the amorphous InGaZnO₄ from interface 2, amorphous InGaZnO₄ over amorphous Al₂O₃.", "Bare: In a separate study of the same states, a cell of twice the area moved HSE06's level +3/+2 by +0.57 eV (22% of the gap). So the levels aren't converged to better than that.", "Bare: In HSE06's charge +5 and +4 the atoms that have moved or rebonded reach nearly or right across the cell, so that form may need its own periodic images. "], "conventions": "Edges, levels and orbitals count from each functional's own valence edge of amorphous InGaZnO₄, where that layer comes nearest to the bare defect, though a lone interstitial inside that layer counts from the edge at its own place. A built-in field makes that edge vary with depth, which moves any energy that changes the charge. A binding energy is what it takes to remove the passivant, and a reaction energy is negative where passivation gives energy off. An energy at an edge or at mid-gap has the Fermi level there in amorphous InGaZnO₄, and each defect in its lowest held charge. Atoms keep their numbers in the clean stack, added ones follow those, and z runs across the layers. Each near atom is at its periodic image nearest the defect, so a bond may cross the cell's edge. An IAO charge is an atom's charge in our DFT code's intrinsic atomic orbitals.", "band_edges_eV": {"HSE06": {"amorphous InGaZnO₄": {"valence": 0.0, "conduction": 2.62}, "amorphous Al₂O₃": {"valence": 0.06, "conduction": 5.5}}, "HISS": {"amorphous InGaZnO₄": {"valence": 0.0, "conduction": 3.55}, "amorphous Al₂O₃": {"valence": -0.01, "conduction": 6.5}}, "TASK": {"amorphous InGaZnO₄": {"valence": 0.0, "conduction": 2.47}, "amorphous Al₂O₃": {"valence": -0.05, "conduction": 6.07}}, "r²SCAN": {"amorphous InGaZnO₄": {"valence": 0.0, "conduction": 1.51}, "amorphous Al₂O₃": {"valence": 0.03, "conduction": 4.4}}}, "binding_energy_eV": {"against a free H atom": {"with both in charge +5": {"HSE06": 1.64, "HISS": 1.64, "r²SCAN": 2.35}, "with both in charge +4": {"HSE06": 2.7, "HISS": 2.96, "r²SCAN": 2.91}, "with both in charge +3": {"HSE06": 3.11, "HISS": 3.29, "r²SCAN": 3.06}, "with both in charge +2": {"HSE06": 4.6, "HISS": 5.07, "r²SCAN": 4.33}, "with both in charge +1": {"HSE06": 3.99, "HISS": 4.28, "r²SCAN": 4.14}, "with both in charge 0": {"HSE06": 4.91, "HISS": 5.25, "r²SCAN": 4.69}, "at the valence edge": {"HSE06": 4.06, "HISS": 4.5, "r²SCAN": 3.74}, "at mid-gap": {"HSE06": 2.75, "HISS": 2.72, "r²SCAN": 3.71}, "at the conduction edge": {"HSE06": 3.37, "HISS": 3.08, "r²SCAN": 3.6}}, "against interstitial H, as found at one place 4.7 Å into the amorphous InGaZnO₄": {"at the valence edge, where HSE06 gives that the charge +1": {"HSE06": -1.71, "r²SCAN": -1.19}, "at mid-gap, where HSE06 gives that the charge +1": {"HSE06": -1.71, "r²SCAN": -0.46}, "at the conduction edge, where HSE06 gives that the charge +1": {"HSE06": 0.22, "r²SCAN": 0.18}}}, "reaction_energy_at_mid-gap_eV": {"exchanging atoms with H₂ molecules": {"HSE06": -0.48, "HISS": -0.46, "r²SCAN": -1.38}}, "effect on the gap of amorphous InGaZnO₄": {"bare, it has a deep level in the gap, though the search didn't reach charge +7, which may be lower; with the passivant, it has a deep level in the gap, though the search didn't reach charge +8, which may be lower": ["HSE06", "HISS", "TASK", "r²SCAN"]}, "lowest_held_charges_as_the_Fermi_level_rises_through_that_gap": {"bare": {"HSE06": ["+5", "−1"], "HISS": ["+5", "−1"], "TASK": ["+5", "−1"], "r²SCAN": ["+5", "+4", "−1"]}, "passivated": {"HSE06": ["+6", "+2", "0"], "HISS": ["+6", "+2", "0"], "TASK": ["+6", "0"], "r²SCAN": ["+6", "+2", "0"]}}, "charge_transition_levels_eV": {"bare": {"+5/+4, which are never the lowest together in HSE06": {"HSE06": 2.04, "HISS": 2.65, "TASK": 1.02, "r²SCAN": 0.72}, "+5/−1": {"HSE06": 1.84, "HISS": 2.34, "TASK": 0.89, "r²SCAN": 0.86}, "+4/+3, which are never the lowest together in HSE06": {"HSE06": 2.38, "HISS": 2.89, "TASK": 1.08, "r²SCAN": 1.35}, "+4/−1": {"HSE06": 1.8, "HISS": 2.28, "TASK": 0.87, "r²SCAN": 0.88}, "+2/+1, which are never the lowest together in HSE06": {"HSE06": 1.78, "HISS": 2.08, "TASK": 1.24, "r²SCAN": 1.04}, "+1/0, which are never the lowest together in HSE06": {"HSE06": 1.75, "HISS": 2.35, "TASK": 0.27, "r²SCAN": 0.63}, "0/−1, which are never the lowest together in HSE06": {"HSE06": 1.09, "HISS": 1.39, "TASK": 0.59, "r²SCAN": 0.42}}, "passivated": {"+6/+5, which are never the lowest together in HSE06": {"HSE06": 2.42, "HISS": 2.85, "TASK": 1.24, "r²SCAN": 1.39}, "+6/+2": {"HSE06": 1.47, "HISS": 1.92, "TASK": 0.65, "r²SCAN": 0.61}, "+5/+4, which are never the lowest together in HSE06": {"HSE06": 0.98, "HISS": 1.34, "TASK": 0.09, "r²SCAN": 0.17}, "+4/+3, which are never the lowest together in HSE06": {"HSE06": 1.97, "HISS": 2.56, "TASK": 1.75, "r²SCAN": 1.19}, "+3/+2, which are never the lowest together in HSE06": {"HSE06": 0.52, "HISS": 0.91, "TASK": -0.47, "r²SCAN": -0.3}, "+2/+1, which are never the lowest together in HSE06": {"HSE06": 2.38, "HISS": 2.87, "TASK": 1.09, "r²SCAN": 1.24}, "+2/0": {"HSE06": 1.61, "HISS": 2.13, "TASK": 0.54, "r²SCAN": 0.66}, "+1/0, which are never the lowest together in HSE06": {"HSE06": 0.84, "HISS": 1.38, "TASK": -0.01, "r²SCAN": 0.09}}}, "agreement_of_the_functionals": {"spread_of_the_binding_energy_at_mid-gap": "0.99 eV, or 36% of HSE06's binding energy", "all_give_the_reaction_with_the_elements_one_sign": true}, "bare_at_mid-gap_in_HSE06": [{"charge": "+5", "net_spin_moment_mu_B": 0, "atoms": [{"atom": "N271", "bonds_angstrom": {"O258": 1.22, "O243": 1.233, "In23": 2.193}, "bond_angles_degrees": [114.8, 120.2, 122.6], "iao_charge": 0.35}, {"atom": "Ga4", "bonds_angstrom": {"O198": 1.831, "O87": 1.89, "O227": 1.985, "O247": 2.014, "O232": 2.078}, "iao_charge": 1.02, "iao_charge_in_the_clean_stack": 1.01}, {"atom": "O127", "bonds_angstrom": {"Zn54": 1.888, "In23": 2.151, "Zn57": 2.272, "In30": 2.372}, "bond_angles_degrees": [87.2, 88.6, 110.0, 116.0, 121.2, 128.9], "iao_charge": -1.07, "iao_charge_in_the_clean_stack": -1.05}, {"atom": "Ga13", "bonds_angstrom": {"O245": 1.826, "O129": 1.837, "O140": 1.84, "O85": 1.877}, "bond_angles_degrees": [98.7, 99.7, 101.9, 103.7, 113.9, 133.2], "iao_charge": 1.06, "iao_charge_in_the_clean_stack": 1.02}, {"atom": "O258", "bonds_angstrom": {"N271": 1.22}, "iao_charge": -0.32, "iao_charge_in_the_clean_stack": -0.93}, {"atom": "Ga16", "bonds_angstrom": {"O116": 1.832, "O232": 1.876, "O88": 1.891, "O126": 1.949}, "bond_angles_degrees": [98.6, 101.1, 102.2, 108.3, 109.4, 132.1], "iao_charge": 1.04, "iao_charge_in_the_clean_stack": 1.06}, {"atom": "O238", "bonds_angstrom": {"Ga17": 1.903, "Ga19": 1.962, "Zn58": 2.022}, "bond_angles_degrees": [93.6, 95.7, 134.4], "iao_charge": -0.91, "iao_charge_in_the_clean_stack": -0.86}, {"atom": "Ga17", "bonds_angstrom": {"O75": 1.823, "O131": 1.861, "O64": 1.882, "O238": 1.903}, "bond_angles_degrees": [89.0, 90.6, 104.9, 108.2, 115.1, 135.7], "iao_charge": 1.06, "iao_charge_in_the_clean_stack": 1.06}], "new_bonds_angstrom": {"Ga4–O247": 2.01, "Ga13–O140": 1.84, "Ga16–O88": 1.89, "Ga17–O75": 1.82, "Ga19–O116": 2.0, "In21–O72": 2.17, "In23–O232": 2.1, "In23–N271": 2.19, "In26–O87": 2.38, "In30–O127": 2.37, "In39–O117": 2.15, "Zn48–O67": 1.96, "Zn49–O88": 2.16, "Zn50–O110": 2.16, "Zn50–O237": 2.01, "Zn56–O224": 2.06, "Zn57–O247": 2.0, "Zn58–O257": 2.05, "Zn60–O64": 2.07, "Zn60–O126": 1.98, "O124–Al155": 1.89, "Al170–O222": 2.17, "Al187–O249": 1.86, "O243–N271": 1.23, "O258–N271": 1.22}, "broken_bonds_angstrom": {"Ga4–O127": 3.26, "Ga13–O258": 3.4, "Ga16–O238": 3.15, "Ga17–O243": 3.0, "In21–O67": 3.08, "In23–O258": 3.03, "In26–O198": 3.36, "In27–O116": 2.63, "In30–O140": 3.93, "In33–O243": 3.97, "In39–O72": 3.42, "In39–O261": 2.81, "Zn48–O247": 3.2, "Zn50–O75": 3.49, "Zn50–O258": 2.92, "Zn54–O237": 3.43, "Zn56–O75": 3.73, "Zn57–O140": 3.99, "Zn58–O243": 4.26, "Zn60–O68": 3.64, "Zn60–O129": 3.55, "O88–Al155": 3.46, "O97–Al187": 2.63, "Al159–O249": 2.36, "Al165–O222": 2.72}, "largest_move_of_a_host_atom_angstrom": {"within 5 Å": 2.11, "beyond": 1.04}, "localised_orbitals": [{"eV": 3.07, "spin": "both", "filling": 0.0, "share_on_the_near_atoms": 0.74, "largest_shares": {"N271": 0.32, "O258": 0.17, "O243": 0.15}}], "included_correction_for_periodic_images_eV": 1.84}], "passivated_in_HSE06": [{"charge": "+6", "net_spin_moment_mu_B": 0, "atoms": [{"atom": "N271", "bonds_angstrom": {"O243": 1.233, "O258": 1.247}, "bond_angles_degrees": [113.3], "iao_charge": 0.3}, {"atom": "H272", "bonds_angstrom": {"O85": 0.971}, "iao_charge": 0.4}, {"atom": "Ga4", "bonds_angstrom": {"O198": 1.848, "O87": 1.902, "O227": 1.97, "O247": 2.014, "O232": 2.039}, "iao_charge": 1.01, "iao_charge_in_the_clean_stack": 1.01}, {"atom": "O127", "bonds_angstrom": {"Zn54": 1.943, "In23": 2.074, "In30": 2.222}, "bond_angles_degrees": [110.9, 118.4, 121.6], "iao_charge": -1.02, "iao_charge_in_the_clean_stack": -1.05}, {"atom": "Ga13", "bonds_angstrom": {"O129": 1.82, "O140": 1.844, "O245": 1.977, "O85": 1.988}, "bond_angles_degrees": [86.0, 92.0, 103.3, 106.9, 108.3, 143.2], "iao_charge": 1.06, "iao_charge_in_the_clean_stack": 1.02}, {"atom": "O258", "bonds_angstrom": {"N271": 1.247, "In23": 2.402}, "bond_angles_degrees": [93.9], "iao_charge": -0.34, "iao_charge_in_the_clean_stack": -0.93}, {"atom": "Ga16", "bonds_angstrom": {"O116": 1.87, "O232": 1.907, "O88": 1.907, "O126": 1.945, "O198": 2.205}, "iao_charge": 1.04, "iao_charge_in_the_clean_stack": 1.06}, {"atom": "O238", "bonds_angstrom": {"Ga19": 1.865, "Ga17": 1.934, "Zn58": 1.946}, "bond_angles_degrees": [99.6, 103.2, 133.8], "iao_charge": -0.92, "iao_charge_in_the_clean_stack": -0.86}], "new_bonds_angstrom": {"Ga4–O247": 2.01, "Ga13–O140": 1.84, "Ga16–O88": 1.91, "Ga16–O198": 2.2, "Ga17–O75": 1.85, "Ga18–O130": 1.91, "Ga19–O116": 2.05, "In23–O232": 2.2, "In23–O243": 2.28, "In26–O87": 2.3, "In29–O203": 2.5, "In30–O127": 2.22, "In39–O117": 2.28, "In40–O268": 2.25, "Zn49–O88": 2.23, "Zn50–O110": 1.99, "Zn50–O132": 2.15, "Zn56–O224": 2.17, "Zn57–O247": 2.04, "Zn58–O257": 1.97, "Zn60–O64": 2.04, "Zn60–O126": 2.02, "O85–H272": 0.97, "O124–Al155": 1.92, "Al170–O222": 2.18, "Al187–O249": 1.87, "O243–N271": 1.23, "O258–N271": 1.25}, "broken_bonds_angstrom": {"Ga4–O127": 3.27, "Ga13–O258": 2.79, "Ga16–O238": 3.02, "Ga18–O85": 3.16, "In26–O198": 3.24, "In30–O140": 3.59, "In33–O243": 3.86, "In38–O132": 2.83, "In39–O72": 3.21, "In40–O78": 3.81, "In40–O130": 2.83, "Zn48–O247": 3.42, "Zn50–O75": 4.1, "Zn50–O243": 3.24, "Zn50–O258": 2.73, "Zn56–O75": 3.65, "Zn57–O127": 2.44, "Zn57–O140": 3.91, "Zn58–O121": 2.52, "Zn58–O243": 3.07, "Zn60–O68": 3.67, "Zn60–O129": 3.63, "O88–Al155": 3.42, "O97–Al187": 2.63, "Al159–O249": 2.32, "Al165–O222": 2.77}, "largest_move_of_a_host_atom_angstrom": {"within 5 Å": 1.84, "beyond": 0.92}, "localised_orbitals": [{"eV": 2.76, "spin": "both", "filling": 0.0, "share_on_the_near_atoms": 0.91, "largest_shares": {"N271": 0.44, "O258": 0.2, "O243": 0.19}}], "included_correction_for_periodic_images_eV": 2.82, "near_atoms_angstrom": {"O140": [0.54, -0.09, -0.07], "In23": [-0.15, 1.62, -0.96], "Ga13": [1.28, -0.01, 1.62], "Zn60": [1.18, -1.5, -1.2], "O232": [-1.26, 0.53, -2.52], "O127": [-2.01, 2.14, -0.21], "O258": [1.22, 2.64, 0.73], "O243": [2.12, 1.9, -0.98], "O129": [0.93, -1.61, 2.42], "In30": [-2.59, 0.8, 1.46], "N271": [2.28, 2.42, 0.13], "Zn57": [-2.99, 0.44, -1.66], "O245": [3.17, -0.5, 1.31], "O126": [0.19, -1.9, -2.91], "Zn53": [-0.96, -1.83, 2.83], "O68": [-2.18, -2.84, -0.61], "O218": [-2.71, -1.25, 2.21], "O85": [1.97, 1.24, 3.0], "O64": [3.2, -1.45, -1.49], "O238": [2.02, 0.75, -3.16], "O227": [-0.19, 2.88, -2.7], "Ga17": [3.49, 0.34, -1.96], "Ga16": [-0.6, -0.49, -3.99], "H272": [1.98, 0.76, 3.84], "Ga4": [-1.88, 2.23, -3.48], "Zn54": [-2.53, 4.01, -0.23], "Zn58": [1.32, 2.4, -3.9], "O247": [-3.77, 1.88, -2.88], "Ga19": [2.58, -0.19, -4.66], "O198": [-1.47, 1.26, -5.0], "O116": [0.66, -0.3, -5.35], "O88": [-2.01, -1.44, -4.85], "Zn50": [3.04, 4.65, 0.46], "O87": [-2.14, 4.03, -4.02]}}, {"charge": "+5", "net_spin_moment_mu_B": 1, "atoms": [{"atom": "N271", "bonds_angstrom": {"O258": 1.132, "In23": 2.486}, "bond_angles_degrees": [122.9], "iao_charge": 0.11}, {"atom": "H272", "bonds_angstrom": {"O195": 0.975}, "iao_charge": 0.35}, {"atom": "O258", "bonds_angstrom": {"N271": 1.132}, "iao_charge": 0.03, "iao_charge_in_the_clean_stack": -0.93}, {"atom": "Ga13", "bonds_angstrom": {"O245": 1.833, "O129": 1.843, "O140": 1.851, "O85": 1.877}, "bond_angles_degrees": [96.3, 100.7, 101.1, 102.3, 122.2, 127.4], "iao_charge": 1.05, "iao_charge_in_the_clean_stack": 1.02}, {"atom": "Ga16", "bonds_angstrom": {"O88": 1.836, "O232": 1.847, "O116": 1.861, "O126": 1.869}, "bond_angles_degrees": [98.7, 102.1, 110.4, 111.1, 115.5, 119.8], "iao_charge": 1.05, "iao_charge_in_the_clean_stack": 1.06}, {"atom": "O238", "bonds_angstrom": {"Ga19": 1.846, "Ga17": 1.959, "Zn58": 2.081, "In23": 2.299}, "bond_angles_degrees": [87.0, 88.0, 98.5, 111.3, 128.9, 148.6], "iao_charge": -0.89, "iao_charge_in_the_clean_stack": -0.86}, {"atom": "Ga19", "bonds_angstrom": {"O96": 1.797, "O65": 1.832, "O238": 1.846, "O116": 1.905}, "bond_angles_degrees": [97.2, 100.5, 112.3, 113.4, 114.0, 117.1], "iao_charge": 1.0, "iao_charge_in_the_clean_stack": 1.0}, {"atom": "O131", "bonds_angstrom": {"Ga17": 1.799, "Zn45": 1.851, "In22": 2.166}, "bond_angles_degrees": [101.8, 117.4, 130.5], "iao_charge": -0.95, "iao_charge_in_the_clean_stack": -0.95}], "new_bonds_angstrom": {"Ga13–O140": 1.85, "Ga16–O88": 1.84, "Ga19–O116": 1.9, "In23–O232": 2.11, "In23–O238": 2.3, "In23–O243": 2.08, "In23–N271": 2.49, "In29–O203": 2.47, "In33–O127": 2.36, "In39–O117": 2.24, "Zn58–O257": 1.97, "Zn60–O64": 2.01, "Zn60–O126": 2.02, "O124–Al155": 1.94, "Al170–O222": 2.06, "Al187–O249": 1.87, "O195–H272": 0.97, "O258–N271": 1.13}, "broken_bonds_angstrom": {"Ga13–O258": 3.75, "Ga16–O238": 3.05, "Ga19–O131": 3.27, "In23–O127": 3.31, "In23–O258": 3.24, "In30–O140": 3.77, "In33–O243": 3.93, "In36–O242": 2.58, "In39–O72": 3.11, "Zn45–O100": 2.99, "Zn50–O258": 4.12, "Zn57–O140": 3.45, "Zn58–O243": 3.53, "Zn60–O68": 3.24, "Zn60–O129": 3.47, "O88–Al155": 3.26, "O97–Al187": 2.57, "Al159–O249": 2.33, "Al165–O222": 2.79}, "largest_move_of_a_host_atom_angstrom": {"within 5 Å": 2.07, "beyond": 0.81}, "hirshfeld_spins": {"N271": 0.52, "O258": 0.35}, "hyperfine_couplings_MHz": [{"atom": "O258", "isotope": "O-17", "isotropic": -28.2, "principal_values": [-170.8, 39.7, 46.6]}, {"atom": "N271", "isotope": "N-14", "isotropic": 15.8, "principal_values": [-18.1, -15.5, 81.0]}, {"atom": "In23", "isotope": "In-115", "isotropic": 39.1, "principal_values": [18.9, 21.5, 76.9]}, {"atom": "O140", "isotope": "O-17", "isotropic": -7.1, "principal_values": [-13.3, -4.1, -3.9]}], "localised_orbitals": [{"eV": 1.71, "spin": "up", "filling": 0.0, "share_on_the_near_atoms": 0.96, "largest_shares": {"N271": 0.5, "O258": 0.34}}, {"eV": 2.09, "spin": "down", "filling": 0.0, "share_on_the_near_atoms": 0.9, "largest_shares": {"N271": 0.46, "O258": 0.3}}, {"eV": 2.48, "spin": "down", "filling": 0.0, "share_on_the_near_atoms": 0.88, "largest_shares": {"N271": 0.42, "O258": 0.28, "In23": 0.07}}], "included_correction_for_periodic_images_eV": 2.19}, {"charge": "+4", "net_spin_moment_mu_B": 2, "atoms": [{"atom": "N271", "bonds_angstrom": {"O258": 1.228, "In23": 2.228}, "bond_angles_degrees": [115.8], "iao_charge": -0.17}, {"atom": "H272", "bonds_angstrom": {"O195": 0.972}, "iao_charge": 0.35}, {"atom": "O258", "bonds_angstrom": {"N271": 1.228, "Zn54": 2.18}, "bond_angles_degrees": [111.5], "iao_charge": -0.29, "iao_charge_in_the_clean_stack": -0.93}, {"atom": "Ga13", "bonds_angstrom": {"O140": 1.841, "O245": 1.846, "O129": 1.847, "O85": 1.879}, "bond_angles_degrees": [95.3, 100.2, 100.3, 100.4, 120.5, 132.3], "iao_charge": 1.05, "iao_charge_in_the_clean_stack": 1.02}, {"atom": "Ga16", "bonds_angstrom": {"O232": 1.843, "O88": 1.852, "O126": 1.867, "O116": 1.872}, "bond_angles_degrees": [96.8, 103.3, 111.2, 111.7, 113.1, 121.0], "iao_charge": 1.05, "iao_charge_in_the_clean_stack": 1.06}, {"atom": "O238", "bonds_angstrom": {"Ga19": 1.835, "Ga17": 1.929, "Zn58": 2.032}, "bond_angles_degrees": [98.4, 111.6, 128.6], "iao_charge": -0.9, "iao_charge_in_the_clean_stack": -0.86}, {"atom": "Ga19", "bonds_angstrom": {"O96": 1.802, "O65": 1.829, "O238": 1.835, "O116": 1.909}, "bond_angles_degrees": [96.0, 100.4, 112.7, 113.4, 114.2, 117.6], "iao_charge": 0.99, "iao_charge_in_the_clean_stack": 1.0}, {"atom": "O131", "bonds_angstrom": {"Ga17": 1.81, "Zn45": 1.848, "In22": 2.146}, "bond_angles_degrees": [102.7, 116.5, 130.2], "iao_charge": -0.96, "iao_charge_in_the_clean_stack": -0.95}], "new_bonds_angstrom": {"Ga13–O140": 1.84, "Ga16–O88": 1.85, "Ga19–O116": 1.91, "In23–O232": 2.14, "In23–O243": 2.08, "In23–N271": 2.23, "In26–O87": 2.44, "In33–O127": 2.28, "In39–O117": 2.25, "Zn54–O258": 2.18, "Zn58–O257": 2.0, "Zn60–O64": 2.03, "Zn60–O126": 2.02, "O124–Al155": 1.95, "Al170–O222": 2.07, "Al187–O249": 1.87, "O195–H272": 0.97, "O258–N271": 1.23}, "broken_bonds_angstrom": {"Ga13–O258": 4.01, "Ga16–O238": 2.98, "Ga19–O131": 3.22, "In23–O127": 3.32, "In23–O258": 2.98, "In30–O140": 3.68, "In33–O243": 3.94, "In36–O242": 2.53, "In39–O72": 3.06, "Zn45–O100": 2.98, "Zn50–O258": 4.54, "Zn57–O140": 3.58, "Zn58–O243": 3.47, "Zn60–O68": 3.21, "Zn60–O129": 3.48, "O88–Al155": 3.29, "O97–Al187": 2.56, "Al159–O249": 2.32, "Al165–O222": 2.78}, "largest_move_of_a_host_atom_angstrom": {"within 5 Å": 2.51, "beyond": 0.81}, "hirshfeld_spins": {"N271": 1.05, "O258": 0.65}, "hyperfine_couplings_MHz": [{"atom": "In23", "isotope": "In-115", "isotropic": 275.3, "principal_values": [252.9, 256.9, 316.2]}, {"atom": "O258", "isotope": "O-17", "isotropic": -32.4, "principal_values": [-75.9, -49.7, 28.3]}, {"atom": "N271", "isotope": "N-14", "isotropic": 25.1, "principal_values": [-6.8, 34.9, 47.3]}, {"atom": "O227", "isotope": "O-17", "isotropic": -8.6, "principal_values": [-12.0, -7.0, -6.8]}], "localised_orbitals": [{"eV": -0.05, "spin": "up", "filling": 1.0, "share_on_the_near_atoms": 0.94, "largest_shares": {"N271": 0.45, "O258": 0.34}}, {"eV": 0.19, "spin": "up", "filling": 1.0, "share_on_the_near_atoms": 0.94, "largest_shares": {"N271": 0.48, "O258": 0.33}}, {"eV": 3.41, "spin": "down", "filling": 0.0, "share_on_the_near_atoms": 0.74, "largest_shares": {"N271": 0.28, "O258": 0.22, "In23": 0.09}}, {"eV": 4.02, "spin": "down", "filling": 0.0, "share_on_the_near_atoms": 0.45, "largest_shares": {"N271": 0.23, "O258": 0.1, "In27": 0.04}}], "included_correction_for_periodic_images_eV": 1.39}, {"charge": "+3", "net_spin_moment_mu_B": 1, "atoms": [{"atom": "N271", "bonds_angstrom": {"O258": 1.298, "Zn50": 1.933, "In23": 2.101}, "bond_angles_degrees": [113.9, 119.6, 126.4], "iao_charge": -0.52}, {"atom": "H272", "bonds_angstrom": {"O195": 0.964}, "iao_charge": 0.36}, {"atom": "O258", "bonds_angstrom": {"N271": 1.298, "Ga6": 2.084}, "bond_angles_degrees": [110.2], "iao_charge": -0.37, "iao_charge_in_the_clean_stack": -0.93}, {"atom": "Ga13", "bonds_angstrom": {"O140": 1.844, "O245": 1.846, "O129": 1.851, "O85": 1.88}, "bond_angles_degrees": [97.8, 98.1, 99.5, 103.0, 112.6, 138.3], "iao_charge": 1.01, "iao_charge_in_the_clean_stack": 1.02}, {"atom": "Ga16", "bonds_angstrom": {"O232": 1.837, "O116": 1.864, "O126": 1.869, "O88": 1.905}, "bond_angles_degrees": [95.6, 103.2, 106.1, 106.6, 114.2, 127.9], "iao_charge": 1.04, "iao_charge_in_the_clean_stack": 1.06}, {"atom": "O238", "bonds_angstrom": {"Ga19": 1.867, "Ga17": 1.895, "Zn58": 1.998}, "bond_angles_degrees": [96.3, 97.1, 108.5], "iao_charge": -0.9, "iao_charge_in_the_clean_stack": -0.86}, {"atom": "In23", "bonds_angstrom": {"O140": 2.069, "N271": 2.101, "O127": 2.153, "O227": 2.176, "O232": 2.184}, "iao_charge": 1.16, "iao_charge_in_the_clean_stack": 1.16}, {"atom": "In30", "bonds_angstrom": {"O78": 1.979, "O242": 2.079, "O218": 2.08, "O206": 2.096}, "bond_angles_degrees": [91.1, 91.3, 104.9, 107.8, 111.5, 144.5], "iao_charge": 1.22, "iao_charge_in_the_clean_stack": 1.18}], "new_bonds_angstrom": {"Ga6–O258": 2.08, "Ga13–O140": 1.84, "Ga16–O88": 1.91, "Ga19–O116": 2.13, "In23–O232": 2.18, "In23–N271": 2.1, "In39–O117": 2.16, "Zn50–N271": 1.93, "Zn57–O247": 2.1, "Zn58–O257": 2.1, "Zn60–O64": 2.06, "Zn60–O126": 1.99, "O124–Al155": 1.99, "Al187–O249": 1.91, "O195–H272": 0.96, "O258–N271": 1.3}, "broken_bonds_angstrom": {"Ga13–O258": 3.33, "Ga16–O238": 2.57, "In23–O258": 2.97, "In30–O140": 3.97, "In36–O242": 2.69, "In38–O138": 2.73, "In39–O72": 3.28, "In39–O261": 2.89, "Zn50–O195": 2.77, "Zn50–O258": 2.73, "Zn57–O140": 4.17, "Zn58–O243": 2.89, "Zn60–O68": 3.45, "Zn60–O129": 3.51, "O88–Al155": 3.35, "O97–Al187": 2.52}, "largest_move_of_a_host_atom_angstrom": {"within 5 Å": 2.02, "beyond": 0.82}, "hirshfeld_spins": {"N271": 0.46, "O258": 0.39}, "hyperfine_couplings_MHz": [{"atom": "In23", "isotope": "In-115", "isotropic": -193.6, "principal_values": [-202.3, -196.0, -182.4]}, {"atom": "O258", "isotope": "O-17", "isotropic": -41.8, "principal_values": [-184.2, 27.2, 31.6]}, {"atom": "N271", "isotope": "N-14", "isotropic": 24.1, "principal_values": [-4.7, -2.2, 79.1]}, {"atom": "O140", "isotope": "O-17", "isotropic": -25.2, "principal_values": [-34.9, -20.8, -19.9]}], "localised_orbitals": [{"eV": 0.46, "spin": "up", "filling": 1.0, "share_on_the_near_atoms": 0.89, "largest_shares": {"N271": 0.34, "O258": 0.29, "Zn50": 0.06}}, {"eV": 0.6, "spin": "up", "filling": 1.0, "share_on_the_near_atoms": 0.92, "largest_shares": {"N271": 0.38, "O258": 0.32}}, {"eV": 0.76, "spin": "down", "filling": 1.0, "share_on_the_near_atoms": 0.9, "largest_shares": {"O258": 0.29, "N271": 0.29, "Zn50": 0.08, "In23": 0.06}}, {"eV": 3.81, "spin": "down", "filling": 0.0, "share_on_the_near_atoms": 0.79, "largest_shares": {"N271": 0.29, "O258": 0.26, "O140": 0.05}}], "included_correction_for_periodic_images_eV": 0.73}, {"charge": "+2", "net_spin_moment_mu_B": 0, "atoms": [{"atom": "N271", "bonds_angstrom": {"H272": 1.023, "O238": 1.451, "Ga17": 1.916, "In23": 2.31}, "bond_angles_degrees": [100.8, 101.3, 103.9, 108.7, 118.4, 120.2], "iao_charge": -0.46}, {"atom": "H272", "bonds_angstrom": {"N271": 1.023}, "iao_charge": 0.31}, {"atom": "Ga3", "bonds_angstrom": {"O268": 1.786, "O138": 1.848, "O103": 1.863, "O266": 1.958}, "bond_angles_degrees": [86.9, 87.6, 108.3, 110.0, 116.0, 134.5], "iao_charge": 1.02, "iao_charge_in_the_clean_stack": 0.99}, {"atom": "O74", "bonds_angstrom": {"Ga12": 1.868, "Zn44": 1.988, "Zn53": 2.034}, "bond_angles_degrees": [103.3, 111.6, 114.9], "iao_charge": -1.04, "iao_charge_in_the_clean_stack": -0.93}, {"atom": "Ga16", "bonds_angstrom": {"O232": 1.829, "O116": 1.831, "O126": 1.836, "O88": 1.928}, "bond_angles_degrees": [94.2, 102.3, 104.0, 107.4, 117.4, 126.4], "iao_charge": 1.02, "iao_charge_in_the_clean_stack": 1.06}, {"atom": "O238", "bonds_angstrom": {"N271": 1.451, "Ga19": 1.893, "Zn58": 2.107}, "bond_angles_degrees": [99.2, 101.6, 120.0], "iao_charge": -0.56, "iao_charge_in_the_clean_stack": -0.86}, {"atom": "Ga17", "bonds_angstrom": {"O64": 1.778, "O243": 1.811, "N271": 1.916, "O131": 1.936}, "bond_angles_degrees": [94.4, 97.8, 98.8, 100.7, 126.0, 130.6], "iao_charge": 1.01, "iao_charge_in_the_clean_stack": 1.06}, {"atom": "In22", "bonds_angstrom": {"O231": 2.068, "O203": 2.079, "O77": 2.098, "O131": 2.17, "O65": 2.324}, "iao_charge": 1.25, "iao_charge_in_the_clean_stack": 1.23}], "new_bonds_angstrom": {"Ga16–O88": 1.93, "Ga17–N271": 1.92, "In21–O72": 2.38, "In23–N271": 2.31, "In24–O110": 2.32, "In24–O231": 2.4, "In36–O64": 2.3, "In37–O64": 2.42, "In39–O117": 2.3, "Zn53–O74": 2.03, "Zn60–O81": 2.13, "Zn60–O218": 2.06, "Al187–O249": 2.14, "O238–N271": 1.45, "N271–H272": 1.02}, "broken_bonds_angstrom": {"Ga3–O74": 2.45, "Ga16–O238": 2.37, "Ga17–O238": 2.62, "In22–O64": 3.21, "In24–O248": 3.67, "In38–O138": 2.7, "In39–O72": 3.17, "Zn41–O90": 2.64, "Zn60–O263": 3.46, "O88–Al155": 2.89}, "largest_move_of_a_host_atom_angstrom": {"within 5 Å": 1.4, "beyond": 0.87}, "included_correction_for_periodic_images_eV": 0.34}, {"charge": "+1", "net_spin_moment_mu_B": 1, "atoms": [{"atom": "N271", "bonds_angstrom": {"H272": 1.023, "Ga17": 1.904, "In23": 2.24}, "bond_angles_degrees": [113.1, 122.3, 124.3], "iao_charge": -0.58}, {"atom": "H272", "bonds_angstrom": {"N271": 1.023}, "iao_charge": 0.31}, {"atom": "Ga3", "bonds_angstrom": {"O268": 1.785, "O138": 1.853, "O103": 1.862, "O266": 1.945}, "bond_angles_degrees": [87.3, 88.0, 108.8, 110.6, 115.4, 134.2], "iao_charge": 1.02, "iao_charge_in_the_clean_stack": 0.99}, {"atom": "O74", "bonds_angstrom": {"Ga12": 1.868, "Zn44": 1.985, "Zn53": 2.046}, "bond_angles_degrees": [103.6, 112.0, 115.7], "iao_charge": -1.05, "iao_charge_in_the_clean_stack": -0.93}, {"atom": "Ga17", "bonds_angstrom": {"O64": 1.82, "O243": 1.82, "N271": 1.904, "O131": 1.942}, "bond_angles_degrees": [89.6, 101.7, 105.8, 114.8, 120.9, 124.1], "iao_charge": 1.0, "iao_charge_in_the_clean_stack": 1.06}, {"atom": "O238", "bonds_angstrom": {"Ga19": 1.818, "Ga16": 1.884, "Zn58": 1.957}, "bond_angles_degrees": [107.1, 112.1, 125.5], "iao_charge": -0.89, "iao_charge_in_the_clean_stack": -0.86}, {"atom": "In22", "bonds_angstrom": {"O231": 2.067, "O77": 2.073, "O203": 2.082, "O131": 2.169, "O65": 2.297}, "iao_charge": 1.25, "iao_charge_in_the_clean_stack": 1.23}, {"atom": "O64", "bonds_angstrom": {"Ga17": 1.82, "In29": 2.137, "In36": 2.269, "In37": 2.389}, "bond_angles_degrees": [86.0, 88.0, 89.2, 115.1, 120.4, 142.6], "iao_charge": -0.82, "iao_charge_in_the_clean_stack": -0.81}], "new_bonds_angstrom": {"Ga17–N271": 1.9, "In21–O72": 2.39, "In23–N271": 2.24, "In24–O110": 2.35, "In24–O231": 2.45, "In36–O64": 2.27, "In37–O64": 2.39, "In39–O117": 2.32, "Zn53–O74": 2.05, "Zn60–O81": 2.13, "Zn60–O218": 2.07, "N271–H272": 1.02}, "broken_bonds_angstrom": {"Ga3–O74": 2.49, "Ga17–O238": 2.53, "In22–O64": 3.23, "In24–O248": 3.62, "In39–O72": 3.16, "Zn41–O90": 2.53, "Zn60–O263": 3.47}, "largest_move_of_a_host_atom_angstrom": {"within 5 Å": 1.39, "beyond": 0.82}, "hirshfeld_spins": {"N271": 0.75}, "hyperfine_couplings_MHz": [{"atom": "Ga17", "isotope": "Ga-69", "isotropic": -119.8, "principal_values": [-124.4, -120.5, -114.5]}, {"atom": "N271", "isotope": "N-14", "isotropic": 34.1, "principal_values": [-7.8, -6.2, 116.2]}, {"atom": "H272", "isotope": "H-1", "isotropic": -56.1, "principal_values": [-106.1, -63.2, 1.0]}, {"atom": "O238", "isotope": "O-17", "isotropic": -53.9, "principal_values": [-88.6, -36.6, -36.5]}], "localised_orbitals": [{"eV": 3.1, "spin": "down", "filling": 0.0, "share_on_the_near_atoms": 0.88, "largest_shares": {"N271": 0.56, "O238": 0.09}}], "included_correction_for_periodic_images_eV": 0.05}, {"charge": "0", "net_spin_moment_mu_B": 0, "atoms": [{"atom": "N271", "bonds_angstrom": {"Ga13": 1.887, "Zn60": 1.984, "Ga17": 1.996, "In23": 2.102}, "bond_angles_degrees": [84.0, 101.6, 107.2, 115.2, 119.0, 128.1], "iao_charge": -1.09}, {"atom": "H272", "bonds_angstrom": {"O140": 0.964}, "iao_charge": 0.38}, {"atom": "Ga6", "bonds_angstrom": {"O224": 1.823, "O258": 1.868, "O103": 1.875, "O85": 1.891}, "bond_angles_degrees": [101.6, 103.4, 109.6, 112.9, 113.3, 116.2], "iao_charge": 1.06, "iao_charge_in_the_clean_stack": 1.07}, {"atom": "O266", "bonds_angstrom": {"Ga3": 1.952, "Zn47": 1.973, "Ga14": 1.989, "Zn59": 2.126}, "bond_angles_degrees": [86.6, 91.7, 98.0, 122.1, 124.0, 133.0], "iao_charge": -1.01, "iao_charge_in_the_clean_stack": -1.01}, {"atom": "Ga13", "bonds_angstrom": {"O245": 1.838, "O129": 1.847, "O85": 1.886, "N271": 1.887}, "bond_angles_degrees": [96.6, 102.5, 102.9, 105.4, 112.8, 132.8], "iao_charge": 0.96, "iao_charge_in_the_clean_stack": 1.02}, {"atom": "O258", "bonds_angstrom": {"Ga6": 1.868, "Zn50": 1.979, "In23": 2.126}, "bond_angles_degrees": [98.6, 100.5, 138.0], "iao_charge": -0.94, "iao_charge_in_the_clean_stack": -0.93}, {"atom": "In30", "bonds_angstrom": {"O78": 1.995, "O206": 2.029, "O218": 2.088, "O130": 2.214, "O140": 2.402}, "iao_charge": 1.22, "iao_charge_in_the_clean_stack": 1.18}, {"atom": "O242", "bonds_angstrom": {"Zn57": 1.909, "In36": 2.175, "In37": 2.22, "In33": 2.422}, "bond_angles_degrees": [91.6, 92.8, 94.5, 98.6, 137.6, 155.3], "iao_charge": -0.97, "iao_charge_in_the_clean_stack": -0.94}], "new_bonds_angstrom": {"Ga6–O258": 1.87, "Ga13–N271": 1.89, "Ga14–O266": 1.99, "Ga17–N271": 2.0, "In23–N271": 2.1, "In30–O130": 2.21, "In31–O106": 2.21, "In33–O242": 2.42, "Zn60–O64": 2.19, "Zn60–O126": 2.01, "Zn60–N271": 1.98, "O82–Al176": 2.08, "O140–H272": 0.96}, "broken_bonds_angstrom": {"Ga6–O266": 3.63, "Ga13–O258": 3.18, "In30–O242": 3.87, "In31–O206": 2.79, "In40–O130": 3.0, "Zn50–O224": 2.9, "Zn57–O100": 2.74, "Zn60–O68": 3.43, "Zn60–O129": 3.21, "Zn60–O140": 3.87, "O82–Al149": 2.81}, "largest_move_of_a_host_atom_angstrom": {"within 5 Å": 1.53, "beyond": 1.1}, "included_correction_for_periodic_images_eV": 0.0}], "hydrogen's_vibrations_in_r²SCAN": {"charge": "+2", "stretches_with_only_that_bond's_atoms_moving_per_cm": [{"bond": "N271–H272", "length_angstrom": 1.026, "with_H": {"harmonic": 3317, "anharmonic_fundamental": 3136}, "with_D": {"harmonic": 2423, "anharmonic_fundamental": 2327}}], "harmonic_modes_of_its_H_with_all_other_atoms_held_per_cm": [970, 1272, 3210], "their_zero_point_energy_eV": {"H": 0.338, "D": 0.239}}, "higher_forms_with_the_passivant": {"charge +6": {"r²SCAN": [{"eV_higher": 0.35, "net_spin_moment_mu_B": 0, "new_bonds_angstrom": {"Ga4–O247": 2.01, "Ga13–O140": 2.0, "Ga16–O88": 1.9, "Ga16–O198": 2.17, "Ga17–O75": 1.85, "Ga19–O116": 2.01, "In23–O232": 2.14, "In23–O243": 2.22, "In26–O87": 2.29, "In29–O203": 2.38, "In30–O127": 2.26, "In39–O117": 2.17, "Zn49–O88": 2.22, "Zn50–O110": 1.99, "Zn50–O132": 2.29, "Zn56–O224": 2.1, "Zn57–O247": 2.04, "Zn58–O257": 1.97, "Zn60–O64": 1.96, "Zn60–O126": 1.95, "O124–Al155": 1.89, "O140–H272": 0.97, "Al170–O222": 2.09, "Al187–O249": 1.85, "O243–N271": 1.26, "O258–N271": 1.25}, "broken_bonds_angstrom": {"Ga4–O127": 3.29, "Ga13–O258": 3.12, "Ga16–O238": 3.05, "In25–O117": 2.7, "In26–O198": 3.29, "In30–O140": 3.64, "In33–O243": 4.11, "In38–O132": 2.58, "In39–O72": 3.2, "Zn45–O100": 2.64, "Zn48–O247": 3.43, "Zn50–O75": 3.79, "Zn50–O243": 3.32, "Zn50–O258": 2.76, "Zn56–O75": 3.57, "Zn57–O140": 3.88, "Zn58–O121": 2.47, "Zn58–O243": 3.26, "Zn60–O68": 3.57, "Zn60–O129": 3.61, "O88–Al155": 3.41, "O97–Al187": 2.7, "Al159–O249": 2.4, "Al165–O222": 2.85}}, {"eV_higher": 0.99, "net_spin_moment_mu_B": 0, "new_bonds_angstrom": {"Ga4–O247": 2.03, "Ga13–O140": 1.83, "Ga16–O88": 1.89, "Ga16–O198": 2.2, "Ga17–O75": 1.96, "Ga19–O116": 1.89, "In21–O72": 2.2, "In23–O232": 2.14, "In23–O243": 2.26, "In26–O87": 2.33, "In29–O203": 2.37, "In30–O127": 2.23, "In39–O117": 2.15, "Zn48–O67": 2.03, "Zn49–O88": 2.22, "Zn50–O110": 1.98, "Zn50–O132": 2.14, "Zn56–O224": 2.06, "Zn57–O247": 2.01, "Zn58–O257": 2.04, "Zn60–O64": 2.03, "Zn60–O126": 2.01, "O75–H272": 0.97, "O124–Al155": 1.91, "Al170–O222": 2.15, "Al187–O249": 1.84, "O243–N271": 1.25, "O258–N271": 1.25}, "broken_bonds_angstrom": {"Ga4–O127": 3.31, "Ga13–O258": 3.05, "Ga16–O238": 3.21, "Ga17–O243": 2.38, "Ga19–O131": 3.15, "In21–O67": 2.96, "In25–O117": 2.66, "In26–O198": 3.3, "In30–O140": 3.71, "In33–O243": 4.27, "In36–O75": 2.66, "In38–O132": 2.72, "In39–O72": 3.21, "Zn45–O100": 3.4, "Zn48–O247": 3.24, "Zn50–O75": 3.75, "Zn50–O243": 3.33, "Zn50–O258": 2.72, "Zn56–O75": 3.5, "Zn57–O127": 2.43, "Zn57–O140": 4.0, "Zn58–O243": 2.96, "Zn60–O68": 3.61, "Zn60–O129": 3.54, "O88–Al155": 3.41, "O97–Al187": 2.71, "Al159–O249": 2.39, "Al165–O222": 2.78}}, {"eV_higher": 1.06, "net_spin_moment_mu_B": 0, "new_bonds_angstrom": {"Ga4–O247": 2.04, "Ga13–O140": 1.84, "Ga16–O88": 1.9, "Ga16–O198": 2.22, "Ga17–O75": 1.82, "Ga19–O116": 2.0, "In21–O72": 2.23, "In23–O232": 2.15, "In23–O243": 2.39, "In26–O87": 2.35, "In30–O127": 2.29, "In39–O117": 2.16, "Zn48–O67": 2.04, "Zn49–O88": 2.21, "Zn50–O110": 1.95, "Zn50–O132": 2.04, "Zn56–O224": 2.04, "Zn57–O247": 2.04, "Zn58–O257": 2.0, "Zn60–O64": 2.05, "Zn60–O126": 1.98, "O124–Al155": 1.89, "Al170–O222": 2.1, "Al187–O249": 1.85, "O195–H272": 0.97, "O243–N271": 1.27, "O258–N271": 1.24}, "broken_bonds_angstrom": {"Ga4–O127": 3.19, "Ga13–O258": 3.6, "Ga16–O238": 3.08, "Ga17–O243": 3.1, "In21–O67": 2.89, "In25–O117": 2.76, "In26–O198": 3.3, "In27–O116": 2.53, "In30–O140": 3.77, "In33–O243": 4.19, "In38–O132": 2.97, "In39–O72": 3.11, "In40–O103": 2.79, "Zn48–O247": 3.0, "Zn50–O75": 3.98, "Zn50–O243": 2.8, "Zn50–O258": 3.23, "Zn56–O75": 3.55, "Zn57–O140": 3.94, "Zn58–O243": 3.97, "Zn60–O68": 3.62, "Zn60–O129": 3.53, "O88–Al155": 3.4, "O97–Al187": 2.7, "Al159–O249": 2.38, "Al165–O222": 2.79}}, {"eV_higher": 1.83, "net_spin_moment_mu_B": 0, "new_bonds_angstrom": {"Ga4–O247": 2.0, "Ga6–O246": 2.21, "Ga13–O140": 1.88, "Ga16–O88": 1.84, "Ga18–O129": 2.29, "Ga18–O193": 1.98, "Ga19–O116": 1.91, "In23–O232": 2.12, "In23–O238": 2.28, "In23–O243": 2.15, "In29–O203": 2.39, "In33–O127": 2.32, "In39–O117": 2.28, "Zn58–O257": 1.96, "Zn60–O64": 2.04, "Zn60–O126": 2.0, "O124–Al155": 1.93, "Al170–O222": 2.09, "Al187–O249": 1.86, "O195–H272": 1.03, "O258–N271": 1.12}, "broken_bonds_angstrom": {"Ga4–O227": 3.07, "Ga13–O258": 3.69, "Ga16–O238": 3.11, "Ga18–O78": 2.93, "Ga19–O131": 3.36, "In23–O127": 3.2, "In23–O258": 3.43, "In30–O140": 3.65, "In33–O243": 4.16, "In39–O72": 3.06, "Zn45–O100": 3.0, "Zn50–O258": 3.81, "Zn57–O140": 3.19, "Zn58–O243": 3.77, "Zn60–O68": 3.12, "Zn60–O129": 3.51, "O88–Al155": 3.24, "O97–Al187": 2.6, "Al159–O249": 2.37, "Al165–O222": 2.78}}]}, "charge +5": {"r²SCAN": [{"eV_higher": 0.52, "net_spin_moment_mu_B": 1, "new_bonds_angstrom": {"Ga4–O247": 2.14, "Ga13–O140": 1.84, "Ga16–O88": 1.86, "Ga19–O116": 1.91, "In21–O72": 2.25, "In23–O232": 2.15, "In23–O243": 2.33, "In23–N271": 2.4, "In26–O87": 2.49, "In29–O203": 2.35, "In39–O117": 2.22, "Zn48–O67": 2.04, "Zn57–O247": 2.08, "Zn58–O257": 1.99, "Zn60–O64": 2.02, "Zn60–O126": 1.99, "O124–Al155": 1.96, "Al170–O222": 2.09, "Al187–O249": 1.86, "O243–H272": 0.98, "O258–N271": 1.15}, "broken_bonds_angstrom": {"Ga13–O258": 3.71, "Ga16–O238": 2.87, "Ga19–O131": 3.31, "In21–O67": 2.89, "In23–O258": 3.03, "In25–O117": 2.6, "In30–O140": 3.82, "In33–O243": 3.79, "In39–O72": 3.08, "Zn45–O100": 2.94, "Zn48–O247": 2.9, "Zn50–O258": 3.85, "Zn57–O140": 3.76, "Zn58–O243": 3.28, "Zn60–O68": 3.23, "Zn60–O129": 3.47, "O88–Al155": 3.27, "O97–Al187": 2.64, "Al159–O249": 2.34, "Al165–O222": 2.72}}]}, "charge +4": {"r²SCAN": [{"eV_higher": 0.29, "net_spin_moment_mu_B": 2, "new_bonds_angstrom": {"Ga6–O246": 2.16, "Ga13–O140": 1.85, "Ga16–O88": 1.87, "Ga19–O116": 2.03, "In23–O232": 2.13, "In23–O238": 2.42, "In23–N271": 2.25, "In39–O117": 2.31, "Zn50–N271": 2.05, "Zn52–O265": 2.14, "Zn57–O247": 2.1, "Zn60–O126": 1.96, "O124–Al155": 1.99, "Al187–O249": 1.93, "O224–H272": 0.97, "O258–N271": 1.23}, "broken_bonds_angstrom": {"Ga13–O258": 3.31, "Ga16–O238": 2.81, "In23–O258": 2.93, "In25–O117": 2.52, "In30–O140": 3.5, "In36–O242": 2.58, "In39–O72": 3.06, "Zn50–O258": 2.77, "Zn52–O126": 2.47, "Zn57–O140": 3.93, "Zn60–O129": 3.35, "O88–Al155": 3.25, "O97–Al187": 2.44}}, {"eV_higher": 0.37, "net_spin_moment_mu_B": 2, "new_bonds_angstrom": {"Ga13–O140": 1.85, "Ga16–O88": 1.89, "Ga19–O116": 2.11, "In23–O232": 2.12, "In23–N271": 2.21, "In29–O203": 2.49, "In39–O117": 2.27, "Zn50–N271": 2.06, "Zn57–O247": 2.09, "Zn58–O257": 2.05, "Zn60–O64": 2.04, "Zn60–O126": 1.98, "O124–Al155": 1.98, "Al187–O249": 1.9, "O195–H272": 0.97, "O258–N271": 1.23}, "broken_bonds_angstrom": {"Ga13–O258": 3.67, "Ga16–O238": 2.63, "In23–O258": 2.91, "In30–O140": 4.03, "In36–O242": 2.57, "In39–O72": 3.06, "Zn50–O195": 2.35, "Zn50–O258": 2.82, "Zn57–O140": 4.24, "Zn58–O243": 2.99, "Zn60–O68": 3.46, "Zn60–O129": 3.54, "O88–Al155": 3.29, "O97–Al187": 2.53, "Al159–O249": 2.31}}, {"eV_higher": 0.7, "net_spin_moment_mu_B": 0, "new_bonds_angstrom": {"Ga13–O140": 1.85, "Ga16–O88": 1.86, "Ga19–O116": 1.91, "In23–O232": 2.17, "In23–O243": 2.12, "In23–N271": 2.26, "In26–O87": 2.4, "In33–O127": 2.33, "In39–O117": 2.28, "Zn52–O265": 2.23, "Zn58–O257": 1.98, "Zn60–O64": 2.09, "Zn60–O126": 1.98, "O124–Al155": 1.95, "Al170–O222": 2.08, "Al187–O249": 1.87, "O195–H272": 0.97, "O258–N271": 1.21}, "broken_bonds_angstrom": {"Ga13–O258": 3.81, "Ga16–O238": 3.04, "Ga19–O131": 3.28, "In23–O127": 3.11, "In23–O258": 2.96, "In25–O117": 2.52, "In30–O140": 3.56, "In33–O243": 4.13, "In35–O65": 2.79, "In36–O242": 2.55, "In39–O72": 2.91, "Zn45–O100": 2.6, "Zn50–O258": 3.98, "Zn52–O126": 2.5, "Zn57–O140": 3.38, "Zn58–O243": 3.69, "Zn60–O68": 3.05, "Zn60–O129": 3.4, "O88–Al155": 3.24, "O97–Al187": 2.55, "Al159–O249": 2.32, "Al165–O222": 2.77}}, {"eV_higher": 1.01, "net_spin_moment_mu_B": 2, "new_bonds_angstrom": {"Ga13–O140": 2.07, "Ga13–N271": 2.33, "Ga16–O88": 1.86, "Ga19–O116": 1.99, "In23–O232": 2.11, "In23–O238": 2.5, "In23–N271": 2.22, "In39–O117": 2.24, "Zn50–N271": 2.16, "Zn57–O247": 2.07, "Zn60–O64": 1.98, "Zn60–O126": 1.95, "O124–Al155": 1.98, "O140–H272": 0.98, "Al187–O249": 1.91, "O258–N271": 1.23}, "broken_bonds_angstrom": {"Ga13–O258": 3.12, "Ga16–O238": 2.76, "Ga19–O131": 2.34, "In23–O258": 2.82, "In25–O117": 2.54, "In30–O140": 3.85, "In36–O242": 2.65, "In39–O72": 3.1, "Zn48–O247": 2.36, "Zn50–O258": 2.73, "Zn57–O140": 3.96, "Zn60–O68": 3.5, "Zn60–O129": 3.65, "O88–Al155": 3.27, "O97–Al187": 2.51}}, {"eV_higher": 1.28, "net_spin_moment_mu_B": 2, "new_bonds_angstrom": {"Ga13–O140": 1.86, "Ga16–O88": 1.87, "Ga19–O116": 2.02, "In23–O232": 2.14, "In23–O238": 2.4, "In23–N271": 2.31, "In39–O117": 2.25, "Zn50–N271": 2.1, "Zn52–O265": 2.14, "Zn57–O247": 2.09, "Zn60–O126": 1.96, "O85–H272": 0.98, "O124–Al155": 1.99, "Al187–O249": 1.93, "O258–N271": 1.23}, "broken_bonds_angstrom": {"Ga13–O258": 3.17, "Ga16–O238": 2.82, "In23–O258": 2.92, "In25–O117": 2.64, "In30–O140": 3.47, "In36–O242": 2.57, "In39–O72": 3.02, "Zn50–O258": 2.73, "Zn52–O126": 2.46, "Zn57–O140": 3.9, "Zn60–O129": 3.37, "O88–Al155": 3.25, "O97–Al187": 2.45}}]}, "charge +3": {"HSE06": [{"eV_higher": 0.06, "net_spin_moment_mu_B": 1, "new_bonds_angstrom": {"Ga13–O140": 1.84, "Ga16–O88": 1.87, "Ga19–O116": 1.92, "In23–O232": 2.22, "In23–O243": 2.1, "In23–N271": 2.16, "In24–N271": 2.31, "In26–O87": 2.32, "In33–O127": 2.29, "In39–O117": 2.13, "Zn41–O258": 2.28, "Zn52–O265": 2.05, "Zn54–O258": 2.11, "Zn58–O257": 2.01, "Zn60–O64": 2.07, "Zn60–O126": 1.96, "O82–Al176": 2.1, "O124–Al155": 1.98, "Al170–O222": 2.16, "Al187–O249": 1.91, "O195–H272": 0.97, "O258–N271": 1.32}, "broken_bonds_angstrom": {"Ga13–O258": 4.07, "Ga16–O238": 3.0, "Ga19–O131": 3.26, "In22–O64": 2.6, "In23–O127": 3.06, "In23–O258": 2.9, "In26–O198": 2.5, "In30–O140": 3.59, "In31–O117": 2.57, "In33–O243": 4.16, "In35–O65": 2.88, "In36–O242": 2.58, "In38–O138": 2.78, "In39–O72": 3.06, "In39–O261": 3.44, "Zn50–O258": 4.12, "Zn52–O126": 2.93, "Zn57–O140": 3.29, "Zn58–O243": 3.54, "Zn60–O68": 3.08, "Zn60–O129": 3.43, "O82–Al149": 2.67, "O88–Al155": 3.29, "O97–Al187": 2.43, "Al165–O222": 2.7}}], "r²SCAN": [{"eV_higher": 0.07, "net_spin_moment_mu_B": 1, "new_bonds_angstrom": {"Ga13–O140": 1.85, "Ga16–O88": 1.87, "Ga19–O116": 1.92, "In23–O232": 2.22, "In23–O243": 2.12, "In23–N271": 2.17, "In24–N271": 2.33, "In26–O87": 2.32, "In33–O127": 2.29, "In39–O117": 2.18, "Zn41–O258": 2.28, "Zn52–O265": 2.05, "Zn54–O258": 2.11, "Zn58–O257": 1.99, "Zn60–O64": 2.11, "Zn60–O126": 1.96, "O82–Al176": 2.13, "O124–Al155": 1.99, "Al170–O222": 2.11, "Al187–O249": 1.9, "O195–H272": 0.97, "O258–N271": 1.33}, "broken_bonds_angstrom": {"Ga13–O258": 4.03, "Ga16–O238": 3.05, "Ga19–O131": 3.3, "In22–O64": 2.5, "In23–O127": 2.99, "In23–O258": 2.91, "In30–O140": 3.51, "In33–O243": 4.26, "In35–O65": 2.86, "In36–O242": 2.52, "In39–O72": 2.95, "In39–O261": 3.22, "Zn50–O258": 4.1, "Zn52–O126": 2.83, "Zn57–O140": 3.24, "Zn58–O243": 3.66, "Zn60–O68": 2.99, "Zn60–O129": 3.41, "O82–Al149": 2.65, "O88–Al155": 3.25, "O97–Al187": 2.47, "Al165–O222": 2.73}}, {"eV_higher": 0.81, "net_spin_moment_mu_B": 1, "new_bonds_angstrom": {"Ga13–N271": 1.9, "Ga17–N271": 2.06, "In23–O232": 2.22, "In29–O203": 2.39, "In39–O117": 2.23, "Zn57–O247": 2.1, "O64–H272": 1.0, "O258–N271": 1.38}, "broken_bonds_angstrom": {"Ga13–O258": 2.62, "In22–O64": 2.64, "In25–O117": 2.53, "In29–O263": 2.98, "In39–O72": 3.09, "Zn57–O140": 2.98}}]}, "charge +2": {"r²SCAN": [{"eV_higher": 0.19, "net_spin_moment_mu_B": 0, "new_bonds_angstrom": {"Ga1–O265": 2.29, "Ga16–O88": 1.92, "Ga17–N271": 1.92, "In23–N271": 2.3, "In37–O64": 2.45, "In39–O117": 2.26, "Zn53–O74": 2.06, "Zn60–O81": 2.16, "Zn60–O218": 2.08, "Al187–O249": 2.01, "O238–N271": 1.48, "N271–H272": 1.03}, "broken_bonds_angstrom": {"Ga3–O74": 2.55, "Ga16–O238": 2.36, "Ga17–O238": 2.6, "In25–O117": 2.54, "In39–O72": 3.11, "Zn60–O263": 3.31, "O88–Al155": 2.86, "O97–Al187": 2.33}}, {"eV_higher": 0.35, "net_spin_moment_mu_B": 0, "new_bonds_angstrom": {"Ga16–O88": 1.92, "Ga17–N271": 1.92, "In23–N271": 2.3, "In39–O117": 2.29, "Zn57–O247": 2.2, "Al187–O249": 1.95, "O238–N271": 1.48, "N271–H272": 1.03}, "broken_bonds_angstrom": {"Ga16–O238": 2.35, "Ga17–O238": 2.61, "In22–O65": 2.73, "In39–O72": 3.1, "Zn57–O140": 2.84, "O88–Al155": 2.9, "O97–Al187": 2.46}}, {"eV_higher": 1.31, "net_spin_moment_mu_B": 0, "new_bonds_angstrom": {"Ga13–N271": 1.88, "Ga17–N271": 1.96, "In23–N271": 2.19, "In29–O203": 2.41, "In39–O117": 2.28, "Zn57–O247": 2.28, "O64–H272": 1.0, "O258–N271": 1.59}, "broken_bonds_angstrom": {"Ga13–O258": 2.33, "In22–O64": 2.59, "In29–O263": 3.02, "In39–O72": 3.12, "Zn57–O140": 2.4}}, {"eV_higher": 1.59, "net_spin_moment_mu_B": 0, "new_bonds_angstrom": {"Ga13–N271": 1.97, "Ga17–N271": 1.97, "In23–N271": 2.18, "O231–H272": 0.97, "O258–N271": 1.67}}, {"eV_higher": 1.73, "net_spin_moment_mu_B": 0, "new_bonds_angstrom": {"Ga6–O258": 1.97, "Ga13–O140": 1.91, "Ga13–N271": 2.05, "Ga16–O88": 1.93, "Ga19–O116": 2.14, "In23–O232": 2.21, "In23–N271": 2.08, "In39–O117": 2.28, "Zn50–N271": 1.93, "Zn56–O224": 2.25, "Zn57–O247": 2.12, "Zn58–O257": 2.16, "Zn60–O64": 2.11, "Zn60–O126": 2.01, "O124–Al155": 2.0, "Al187–O249": 1.91, "O195–H272": 0.98, "O258–N271": 1.46}, "broken_bonds_angstrom": {"Ga13–O258": 3.1, "Ga16–O238": 2.48, "In23–O258": 3.01, "In30–O140": 3.99, "In36–O242": 2.67, "In39–O72": 3.11, "Zn50–O195": 2.31, "Zn50–O258": 2.54, "Zn57–O140": 4.02, "Zn58–O243": 2.69, "Zn60–O68": 3.37, "Zn60–O129": 3.46, "O88–Al155": 3.35, "O97–Al187": 2.52, "Al159–O249": 2.31}}, {"eV_higher": 1.77, "net_spin_moment_mu_B": 0, "new_bonds_angstrom": {"Ga13–N271": 1.95, "Ga17–N271": 1.99, "In23–N271": 2.18, "Zn52–O265": 2.17, "O126–H272": 0.97, "O258–N271": 1.66}, "broken_bonds_angstrom": {"Zn52–O126": 2.73}}]}, "charge +1": {"HSE06": [{"eV_higher": 0.21, "net_spin_moment_mu_B": 1, "new_bonds_angstrom": {"Ga1–O265": 2.21, "Ga17–N271": 1.93, "In21–O72": 2.36, "In23–N271": 2.26, "In37–O64": 2.46, "In39–O117": 2.35, "Zn53–O74": 2.05, "Zn60–O81": 2.16, "Zn60–O218": 2.09, "N271–H272": 1.03}, "broken_bonds_angstrom": {"Ga3–O74": 2.57, "In39–O72": 3.14, "Zn60–O263": 3.36}}], "r²SCAN": [{"eV_higher": 0.1, "net_spin_moment_mu_B": 1, "new_bonds_angstrom": {"Ga1–O265": 2.17, "Ga17–N271": 1.93, "In23–N271": 2.26, "In37–O64": 2.45, "In39–O117": 2.33, "Zn53–O74": 2.07, "Zn60–O81": 2.16, "Zn60–O218": 2.08, "N271–H272": 1.03}, "broken_bonds_angstrom": {"Ga3–O74": 2.55, "In39–O72": 3.1, "Zn60–O263": 3.34}}, {"eV_higher": 0.32, "net_spin_moment_mu_B": 1, "new_bonds_angstrom": {"Ga17–N271": 1.99, "In23–N271": 2.47, "In39–O117": 2.34, "Zn60–N271": 2.22, "N271–H272": 1.03}, "broken_bonds_angstrom": {"In39–O72": 3.09}}, {"eV_higher": 0.4, "net_spin_moment_mu_B": 1, "new_bonds_angstrom": {"Ga13–N271": 1.98, "Ga17–N271": 1.95, "In23–N271": 2.17, "In29–O203": 2.48, "In33–O242": 2.46, "In39–O117": 2.32, "Zn60–N271": 2.08, "O263–H272": 1.0}, "broken_bonds_angstrom": {"In29–O263": 3.09, "In30–O242": 2.98, "In39–O72": 3.13}}, {"eV_higher": 0.46, "net_spin_moment_mu_B": 1, "new_bonds_angstrom": {"Ga13–N271": 1.98, "Ga17–N271": 1.93, "In23–N271": 2.16, "In29–O203": 2.49, "In39–O117": 2.31, "Zn60–N271": 2.09, "O64–H272": 1.01}, "broken_bonds_angstrom": {"In29–O263": 3.03, "In30–O242": 2.9, "In39–O72": 3.14}}, {"eV_higher": 0.65, "net_spin_moment_mu_B": 1, "new_bonds_angstrom": {"Ga13–N271": 2.05, "In23–N271": 2.35, "In33–O242": 2.41, "Zn60–N271": 2.02, "O82–Al176": 2.18, "N271–H272": 1.02}, "broken_bonds_angstrom": {"In30–O242": 3.41, "Zn60–O263": 2.94, "O82–Al149": 2.66}}, {"eV_higher": 0.8, "net_spin_moment_mu_B": 1, "new_bonds_angstrom": {"Ga13–N271": 2.02, "Ga17–N271": 1.96, "In23–N271": 2.22, "Zn52–O265": 2.18, "Zn60–N271": 2.13, "O126–H272": 0.97}, "broken_bonds_angstrom": {"Zn52–O126": 2.73}}]}, "charge 0": {"r²SCAN": [{"eV_higher": 0.3, "net_spin_moment_mu_B": 0, "new_bonds_angstrom": {"Ga1–O265": 2.22, "Ga6–O258": 1.85, "Ga13–N271": 1.9, "Ga17–N271": 1.98, "In23–N271": 2.17, "In25–O204": 2.47, "In39–O117": 2.23, "Zn53–O74": 2.01, "Zn60–O218": 2.04, "N271–H272": 1.02}, "broken_bonds_angstrom": {"Ga3–O74": 2.95, "Ga6–O266": 3.17, "Ga13–O258": 3.08, "In25–O117": 2.74, "In39–O72": 2.99, "Zn44–O264": 2.64, "Zn60–O263": 3.35}}, {"eV_higher": 0.37, "net_spin_moment_mu_B": 0, "new_bonds_angstrom": {"Ga6–O258": 2.09, "Ga13–N271": 1.98, "Ga17–N271": 1.93, "In23–N271": 2.18, "In24–O110": 2.37, "In36–O64": 2.4, "In37–O64": 2.4, "In39–O117": 2.35, "Zn53–O74": 2.03, "Zn60–O81": 2.21, "Zn60–O218": 2.07, "N271–H272": 1.02}, "broken_bonds_angstrom": {"Ga3–O74": 2.71, "In22–O64": 3.03, "In24–O248": 3.52, "In39–O72": 3.12, "Zn60–O263": 3.4}}, {"eV_higher": 0.48, "net_spin_moment_mu_B": 0, "new_bonds_angstrom": {"Ga13–N271": 2.01, "Ga17–N271": 1.96, "In23–N271": 2.18, "N271–H272": 1.03}}, {"eV_higher": 0.55, "net_spin_moment_mu_B": 0, "new_bonds_angstrom": {"Ga6–O258": 1.89, "Ga13–N271": 1.88, "Ga14–O266": 2.05, "Ga17–N271": 1.92, "In23–N271": 2.12, "In24–O258": 2.46, "In33–O242": 2.34, "Zn60–N271": 2.06, "O82–Al176": 2.15, "O263–H272": 0.97}, "broken_bonds_angstrom": {"Ga6–O266": 3.64, "Ga13–O258": 3.32, "Ga17–O131": 2.67, "In30–O242": 3.4, "Zn60–O263": 3.13, "O82–Al149": 2.62}}, {"eV_higher": 0.77, "net_spin_moment_mu_B": 0, "new_bonds_angstrom": {"Ga6–O258": 1.92, "Ga13–N271": 1.87, "Ga14–O266": 2.07, "Ga17–N271": 1.98, "In23–N271": 2.1, "In33–O242": 2.34, "Zn41–O74": 2.24, "Zn60–O64": 2.19, "Zn60–O126": 2.01, "Zn60–N271": 1.99, "O82–Al176": 2.17, "O258–H272": 0.98}, "broken_bonds_angstrom": {"Ga6–O266": 3.76, "Ga13–O258": 3.45, "In30–O242": 3.32, "Zn41–O248": 2.75, "Zn50–O258": 2.8, "Zn60–O68": 3.51, "Zn60–O129": 3.26, "Zn60–O140": 3.6, "O82–Al149": 2.54}}, {"eV_higher": 0.9, "net_spin_moment_mu_B": 0, "new_bonds_angstrom": {"Ga6–O258": 2.18, "Ga13–N271": 1.95, "Ga17–N271": 1.9, "In23–N271": 2.14, "In33–O242": 2.38, "Zn60–N271": 1.99, "O82–Al176": 2.17, "O263–H272": 0.97}, "broken_bonds_angstrom": {"Ga17–O131": 2.69, "In30–O242": 3.26, "Zn60–O263": 2.9, "O82–Al149": 2.62}}, {"eV_higher": 1.02, "net_spin_moment_mu_B": 0, "new_bonds_angstrom": {"Ga6–O258": 1.87, "Ga13–N271": 1.86, "Ga14–O266": 2.03, "Ga17–N271": 2.0, "In23–N271": 2.14, "In33–O242": 2.34, "Zn59–O224": 2.19, "Zn60–O64": 2.21, "Zn60–O126": 2.01, "Zn60–N271": 1.97, "O82–Al176": 2.15, "O129–H272": 0.98}, "broken_bonds_angstrom": {"Ga6–O266": 3.57, "Ga13–O258": 3.08, "In30–O242": 3.32, "Zn50–O224": 3.09, "Zn57–O100": 2.53, "Zn60–O68": 3.39, "Zn60–O129": 3.42, "Zn60–O140": 3.61, "O82–Al149": 2.58}}, {"eV_higher": 1.17, "net_spin_moment_mu_B": 0, "new_bonds_angstrom": {"Ga6–O258": 1.83, "Ga13–N271": 1.85, "Ga14–O266": 2.02, "Ga17–N271": 1.99, "In23–N271": 2.13, "In29–O203": 2.47, "In33–O242": 2.34, "Zn60–O64": 2.22, "Zn60–O126": 2.0, "Zn60–N271": 1.98, "O82–Al176": 2.14, "O85–H272": 0.97}, "broken_bonds_angstrom": {"Ga6–O266": 3.6, "Ga13–O258": 3.2, "In30–O242": 3.42, "Zn50–O224": 3.04, "Zn57–O100": 2.55, "Zn60–O68": 3.42, "Zn60–O129": 3.31, "Zn60–O140": 3.69, "O82–Al149": 2.65}}]}}, "run_times": ["r²SCAN relaxation in our DFT code, 115 runs (270 to 271 atoms): 71 to 1,746 s each on 16 vCPUs (AMD EPYC, Intel Xeon, Intel Xeon 6975P-C, Intel Xeon Platinum 8488C).", "search of the defect's forms with the learned potential PET-MAD, 6 runs (270 to 271 atoms): 173 to 478 s each on 16 vCPUs (AMD EPYC, Intel Xeon).", "r²SCAN single point with a search for lower states in our DFT code, 17 runs (270 to 271 atoms): 125 to 2,967 s each on 16 vCPUs (AMD EPYC, Intel Xeon, Intel Xeon 6975P-C, Intel Xeon Platinum 8488C).", "r²SCAN rough single points on the proposed forms in our DFT code, 19 runs (270 to 271 atoms): 73 to 259 s each on 16 vCPUs (AMD EPYC, Intel Xeon).", "relaxations with a learned potential, and not DFT, 27 runs (270 to 271 atoms): 7 to 23 s each on one shared H100.", "r²SCAN relaxation in our DFT code, 24 runs (270 to 271 atoms): 13 to 37 s each on one H100.", "r²SCAN single point with a search for lower states in our DFT code, 9 runs (270 to 271 atoms): 13 to 29 s each on one H100.", "HSE06 relaxation in our DFT code, 4 runs (270 to 271 atoms): 19 to 95 s each on one H200.", "HSE06 single point with a search for lower states in our DFT code, 3 runs (270 to 271 atoms): 35 to 44 s each on one H200.", "HSE06 relaxation in our DFT code, 2 runs (270 atoms): 1,421 to 1,999 s each on 16 vCPUs (Intel Xeon).", "HSE06 relaxation in our DFT code (270 atoms): 719 s on 32 vCPUs (AMD EPYC).", "HSE06 relaxation in our DFT code, 18 runs (270 to 271 atoms): 18 to 50 s each on one H100.", "HSE06 single point with a search for lower states in our DFT code, 15 runs (270 to 271 atoms): 38 to 105 s each on one H100.", "HISS single point with a search for lower states in our DFT code, 15 runs (270 to 271 atoms): 52 to 141 s each on one H100.", "TASK single point with a search for lower states in our DFT code, 11 runs (270 to 271 atoms): 13 to 31 s each on one H100.", "TASK single point with a search for lower states in our DFT code, 4 runs (270 atoms): 129 to 380 s each on 16 vCPUs (AMD EPYC, Intel Xeon).", "r²SCAN displacements of hydrogen in our DFT code (271 atoms): 405 s on 16 vCPUs (Intel Xeon)."]}